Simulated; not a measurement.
{"formula": "CaAl9ZrO15(BO3)", "space_group": "P6_3/m", "property": "surface energy and band edges", "of": {"face": "(1 0 -1 1)", "terminations": ["O, with 2 Al at 0.12 Å beneath it as cut", "O, with O at 0.28 Å, O at 0.40 Å and Al3ZrO at 0.62 Å beneath it as cut"]}, "method": {"name": "r²SCAN on a slab", "program": "dft"}, "notes": ["The cut parts a slightly buckled plane of atoms, and a face that ends in the whole plane can have very different values.", "The cut breaks 17.2 Al–O (1.82 to 2.08 Å), 4.0 Zr–O (2.13 to 2.60 Å) and 3.0 Ca–O (2.40 Å) bonds per nm², for the two new faces together.", "The slab's two sides differ, so its energy and stress are their means, and any pair of numbers is in the order of the terminations.", "The slab is bare and stoichiometric. A learned potential (PET-OMat) chose its cut.", "The remaining notes are on the crystal's structure and ground state.", "The gap in r²SCAN is typically 20 to 30% too narrow, by our tests."], "caution": "Some of these results are doubtful; see the notes after them.", "structure": {"cell": {"a": 8.723, "c": 8.463}, "sites": [["Ca", "2b", 0, 0, 0], ["Al", "6h", 0.005, 0.3371, 0.25], ["Al", "12i", 0.0182, 0.3614, 0.5782], ["Zr", "2c", "1/3", "2/3", 0.25], ["B", "2d", "2/3", "1/3", 0.25], ["O", "6h", 0.1098, 0.781, 0.25], ["O", "6h", 0.5525, 0.3987, 0.25], ["O", "12i", 0.1071, 0.8071, 0.5821], ["O", "12i", 0.118, 0.5229, 0.0927]], "relaxed_in": "r²SCAN", "starting_structure": "a calculated one from the Materials Project", "slab": {"atoms": 180, "thickness_A": 16.9, "surface_cell": {"a": 8.72, "b": 12.15, "gamma": 69.0}}}, "values": {"mean_surface_energy_J_per_m2": null, "ionisation_energy_eV": null, "electron_affinity_eV": null}, "ground_state": {"method": "r²SCAN", "program": "dft", "energy_above_hull_meV_per_atom": 0, "magnetic_order": "none"}, "notes_on_the_results": {"notes": ["As cut, the slab has an electric field inside, from a polar cut or from charge that passes between its sides, and it wasn't relaxed. Another termination of this face needn't have one. Such a field tilts a slab's levels, and makes its energy depend on its thickness. So its figures are unreliable, and none is given as a value.", "The remaining notes are on the crystal's structure and ground state.", "The crystal's relaxation began in space group P6_3 with 60 atoms in the primitive cell, and ended within 0.03 Å of the higher symmetry of space group P6_3/m."], "on_the_method": {"known_error": "None applies, since it gives no value."}}, "run_times": {"this_property": ["The learned potential PET-OMat, first guess at the structure, which DFT may not use (60 atoms): 16 s on 4 vCPUs (AMD EPYC).", "The learned potential PET-OMat, screening and relaxations of candidate slabs, 8 runs: from 12 s (at most 128 atoms) to 16 min (at most 200 atoms, 4 faces) on 16 vCPUs (AMD EPYC), summing to 50 min.", "r²SCAN relaxation in a fixed cell, 6 runs (4 k-points, cell with vacuum): from 33 s (120 atoms, 6 steps) to 5.9 min (300 atoms, 11 steps) on 16 vCPUs (AMD EPYC), summing to 17 min.", "r²SCAN single point, 20 runs: from 10 s (60 atoms, 36 k-points) to 8.9 min (180 atoms, 35 k-points, cell with vacuum) on 16 vCPUs (AMD EPYC), summing to 40 min.", "r²SCAN single point, 2 runs (60 atoms): 21 s (3×3×3 k-mesh) and 52 s (28 k-points) on 4 vCPUs (AMD EPYC).", "r²SCAN single point, 2 runs (300 atoms, 25 k-points, cell with vacuum): 11 to 12 min each on 32 vCPUs (AMD EPYC).", "r²SCAN single point with band energies, 4 runs: from 9 s (60 atoms, 3×3×3 k-mesh, bands at 1 k-point) to 11 min (300 atoms, 6 k-points, bands at 14 k-points, cell with vacuum) on 16 vCPUs (AMD EPYC), summing to 22 min.", "HSE06 single point with band energies (60 atoms, 3×3×3 k-mesh, bands at 1 k-point): 44 s on 32 vCPUs (AMD EPYC).", "HSE06 single point, 2 runs (cell with vacuum): 1.9 min (120 atoms, 4 k-points) and 2.8 min (180 atoms, 2 k-points) on 16 vCPUs (AMD EPYC).", "Together these used 48 vCPU-hours.", "These runs were for 7 cuts of its faces together."]}}